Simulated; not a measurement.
{"formula": "Au4Ge2Bi3", "space_group": "P-1", "property": "orbital make-up of the electronic states", "method": {"name": "r²SCAN, with Löwdin's projections of the states", "program": "our DFT code", "known_error": "In our tests on 61 crystals, our DFT code and VASP agreed within 0.05 eV on a centre and 1 point on a share nine times in ten, but another choice of orbitals often changes a share by 10 to 60% of itself, and typically moves a centre by 0.1 eV, or by 0.3 for an early metal's d and 0.7 for a metal's p."}, "notes": ["Our DFT code projects the states on free atoms' orbitals, made orthogonal by Löwdin's method, and our own script averages over energy, so counts and shares are approximate.", "A shell's centre is the mean energy of the middle 80% of its filled states, over all its element's atoms, and its marks are the means around their 10% and 90% points. Its count includes its share of the bonds, so a formally empty shell has one too.", "Energies are from the Fermi level, and states are counted down to −12 eV, or −17 for Ge 4s, Ge 4p, Bi 6s and Bi 6p. A shell may have gaps between its marks, so its centre is a mean and needn't be a level. Weight in a distant band can pull a mark far out, and the centre too.", "Densities of states are of both spins, and are converged to about 5%, except beside narrow peaks and in dips. Those at the Fermi level are averaged over about 0.1 eV, so beside a steep edge they take in its tail.", "The rest of the states lies in shells that aren't named, such as most elements' outer s, or in no orbital, as between the atoms. Most metals' empty p shells aren't projected on, so their neighbours' counts and shares take in part of that weight.", "These states are calculated without spin–orbit coupling, which would split Au 5d and Bi 6p.", "The remaining notes are on the crystal's structure and ground state.", "The crystal's structure is within 0.1 Å of space group C2/m."], "structure": {"cell": {"a": 4.118, "b": 6.553, "c": 8.698, "alpha": 111.07, "beta": 90.2, "gamma": 108.35}, "sites": [["Au", "2i", 0.0754, 0.1485, 0.385], ["Au", "2i", 0.3083, 0.6172, 0.9262], ["Ge", "2i", 0.2954, 0.5917, 0.6247], ["Bi", "1a", 0, 0, 0], ["Bi", "2i", 0.3933, 0.7868, 0.2768]], "relaxed_in": "r²SCAN", "starting_structure": "a calculated one from the Alexandria database"}, "values": {"filled_shells": {"Au 5d": {"electrons_per_atom": 9.6, "centre_eV": -4.86, "lower_mark_eV": -5.9, "upper_mark_eV": -3.4}, "Ge 4s": {"electrons_per_atom": 1.7, "centre_eV": -8.17, "lower_mark_eV": -11.1, "upper_mark_eV": -1.8}, "Ge 4p": {"electrons_per_atom": 2.7, "centre_eV": -3.81, "lower_mark_eV": null, "upper_mark_eV": -0.7}, "Bi 6s": {"electrons_per_atom": 1.9, "centre_eV": -10.98, "lower_mark_eV": -12.4, "upper_mark_eV": -4.6}, "Bi 6p": {"electrons_per_atom": 3.1, "centre_eV": -3.22, "lower_mark_eV": -6.6, "upper_mark_eV": -0.5}}, "states_at_the_fermi_level_per_eV_per_atom": 0.38, "mean_states_per_eV_per_atom_in_ranges_from_the_fermi_level": {"−1.5 to 0 eV": 0.43, "−0.3 to 0 eV": 0.4, "0 to 0.3 eV": 0.38, "0 to 1.5 eV": 0.41}, "shares_at_the_fermi_level_percent": {"Bi 6p": 52, "Ge 4p": 17, "Au 5d": 11, "Ge 4s": 5, "Bi 6s": 2, "the rest": 14}, "states_at_the_fermi_level_per_eV_per_atom_of_its_element": {"Au 5d": 0.091, "Ge 4s": 0.082, "Ge 4p": 0.29, "Bi 6s": 0.018, "Bi 6p": 0.6}}, "ground_state": {"method": "r²SCAN", "program": "our DFT code", "energy_above_hull_meV_per_atom": 77, "magnetic_order": "none"}, "notes_on_the_results": {"notes": ["Part of Ge 4p lies far down, among the s bands, which pull its lower mark down to −8.2 eV, so that isn't given as a value.", "Within 1.5 eV of the Fermi level the density of states, per eV and atom and averaged over about 0.1 eV, is highest (0.52) at +1.25 eV. Within 1.5 eV of the Fermi level it is lowest (0.35) at +0.60 eV."]}, "run_times": {"this_property": ["Our DFT code, r²SCAN single point with density of states (9 atoms, 270 k-points, 1,632-point k-mesh for the density of states): 71 s on 16 vCPUs (AMD EPYC)."]}}